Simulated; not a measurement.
{"formula": "Gd2WO6", "space_group": "C2/c", "property": "relaxed structure and formation energy", "method": {"name": "r²SCAN", "program": "dft", "known_error": "On oxides and halides in our tests, it missed measured formation enthalpies by 0.07 eV per atom and volumes by 1% on average. Its competing phases and elements may have used any of our builds. Put on one zero, their energies agreed within 0.13 meV per atom in nine of ten, but about one magnetic run in fifty ended in another state."}, "notes": ["The values with spin–orbit coupling rest on a further run, with no atom moved and the spins started along c. All the others leave it out.", "The hull is built from a list of measured and predicted phases of these elements, in the same method. Most of those were relaxed by a learned potential and then loosely by DFT, which in a few left the potential's cell as it was.", "In our tests the cohesive energies of 22 transition metals missed by 0.4 eV per atom on average, and a compound carries its elements' errors in proportion.", "A label such as Gd1 counts that element's sites, in the structure's order.", "The formation energy is relative to ferromagnetic hcp Gd, bcc W and O₂ molecules.", "In a wide-gap oxide of Ti, V, Nb, Ta, Mo or W, the gap in r²SCAN is typically 0 to 15% below the measured edge of absorption, by our tests.", "r²SCAN can choose the wrong magnetic order, or give one to a crystal that really has none."], "caution": "Some of these results are doubtful; see the notes after them.", "values": {"formation_energy_eV_per_atom": -3.245, "energy_above_hull_meV_per_atom": 0, "cohesive_energy_eV_per_atom": 6.92, "band_gap_eV": 3.04, "gap_is_direct": false, "least_direct_gap_eV": 3.13, "density_g_per_cm3": 8.32, "volume_Å3_per_atom": 13.18, "magnetic_order": "antiferromagnetic", "kind_of_order_is_decided_in_this_method": false, "net_moment_μB_per_formula_unit": 0.0, "formation_energy_with_spin_orbit_eV_per_atom": -3.238, "band_gap_with_spin_orbit_eV": 3.01, "dimensions_of_bonding": 3, "is_polar": false, "nearest_neighbours_Å": {"W–O": 1.8, "Gd–O": 2.21}, "neighbours": {"Gd1": "8 O (6 at 2.25 to 2.40 and 2 at 2.78 Å) [distorted GdO₈ cube]", "Gd2": "8 O at 2.28 to 2.49 Å", "Gd3": "8 O at 2.21 to 2.68 Å", "W": "5 O (4 at 1.80 to 1.84 and 1 at 2.12 Å) [distorted WO₅ trigonal bipyramid]", "O1": "1 W at 2.12 Å and 3 Gd (1 at 2.28, 1 at 2.34 and 1 at 2.35 Å)", "O2, O5 and O6": "1 W at 1.80 to 1.84 Å and 2 Gd at 2.41 to 2.57 Å", "O3": "4 Gd at 2.21 to 2.40 Å", "O4": "1 W at 1.83 Å and 3 Gd (1 at 2.44, 1 at 2.68 and 1 at 2.78 Å)"}, "shortest_distances_of_other_pairs_Å": {"Gd–W": 3.44, "Gd–Gd": 3.63, "W–W": 3.83}, "lowest_mixture_of_other_formulas": [{"formula": "Gd2W2O9", "space_group": "P2_1/c", "share_of_atoms": 0.578, "formation_energy_eV_per_atom": -2.979, "structure_is_from": "the Materials Project"}, {"formula": "Gd6WO12", "space_group": "R-3", "share_of_atoms": 0.422, "formation_energy_eV_per_atom": -3.516, "structure_is_from": "the Materials Project"}], "energy_above_that_mixture_meV_per_atom": -39}, "measured": ["Measured: formation enthalpy -2824 kJ/mol.", "Measured: formation enthalpy -2824 kJ/mol, or -3.252 eV/atom."], "structure": {"cell": {"a": 16.426, "b": 11.174, "c": 5.424, "beta": 107.65}, "sites": [["Gd", "4e", 0, 0.1082, 0.25], ["Gd", "4e", 0, 0.6332, 0.25], ["Gd", "8f", 0.1715, 0.1155, 0.884], ["W", "8f", 0.1533, 0.3544, 0.4366], ["O", "8f", 0.0761, 0.238, 0.5804], ["O", "8f", 0.0802, 0.4658, 0.4826], ["O", "8f", 0.092, 0.0161, 0.0784], ["O", "8f", 0.1044, 0.2797, 0.1272], ["O", "8f", 0.2306, 0.295, 0.7328], ["O", "8f", 0.2328, 0.4478, 0.3604]], "relaxed_in": "r²SCAN", "before_relaxation": {"source": "a calculated one from the Open Quantum Materials Database", "space_group": "C2/c", "cell": {"a": 16.288, "b": 11.086, "c": 5.395, "beta": 107.32}, "sites": [["Gd", "4e", 0, 0.1081, 0.25], ["Gd", "4e", 0, 0.6325, 0.25], ["Gd", "8f", 0.1715, 0.1151, 0.8845], ["W", "8f", 0.1538, 0.3527, 0.4331], ["O", "8f", 0.077, 0.2371, 0.5808], ["O", "8f", 0.08, 0.4666, 0.4826], ["O", "8f", 0.0915, 0.0153, 0.0785], ["O", "8f", 0.1023, 0.2782, 0.1186], ["O", "8f", 0.2337, 0.2929, 0.7326], ["O", "8f", 0.2337, 0.4506, 0.3562]]}}, "notes_on_the_results": {"notes": ["DFT reaches this structure both by itself and after a learned potential has taken the relaxation's first steps. No distortion of lower symmetry was looked for, except any that an order of spins or orbitals brings, so the crystal may be unstable against one.", "Through its 8 O, Gd1 shares edges with 10 Gd and 2 W. Through its 8 O, Gd2 shares edges with 6 Gd and 2 W, and corners with 4 W. Through its 8 O, Gd3 shares edges with 7 Gd and 1 W, and corners with 4 W. Through its 5 O, W shares edges with 3 Gd, and corners with 6 Gd.", "Another structure of this formula, one built by analogy with a form of Sm₂WO₆, in space group P2/c, lies 2 meV per atom below the crystal, which counts as a tie, and its volume is about 2% smaller.", "Another structure of this formula, one from the Materials Project in space group P2_12_12_1, lies 5 meV per atom above the crystal, which counts as a tie, and its volume is about 2% larger.", "The magnetic order is undecided, since the lowest states are too close to rank with confidence.", "The band gap is indirect, from Γ to the zone-boundary point k = (0.5, 0.5, −0.5). The least direct gap lies at the zone-boundary point k = (1, 0, 0). Here k is in the reciprocal axes of the conventional cell."]}, "run_times": {"relaxation_and_ground_state": ["The learned potential PET-OMat, first guess at the structure, which DFT may not use (36 atoms): 14 s on 4 vCPUs (AMD EPYC).", "r²SCAN single point, 62 runs (spin-polarised): from 11 s (36 atoms, 24 k-points, light settings) to 77 s (36 atoms, 105 k-points) on 16 vCPUs, summing to 25 min.", "r²SCAN relaxation, 2 runs (36 atoms, spin-polarised): 27 s (12 k-points, 6 steps) and 44 s (24 k-points, 9 steps) on 16 vCPUs (AMD EPYC).", "r²SCAN single point with band energies, 3 runs (36 atoms, spin-polarised): from 19 s (12 k-points, bands at 11 k-points) to 2.5 min (105 k-points, bands at 41 k-points) on 16 vCPUs, summing to 4.4 min.", "r²SCAN+SOC single point with band energies (36 atoms, 12 k-points, bands at 11 k-points): 91 s on 16 vCPUs (AMD EPYC).", "Together these used 8.7 vCPU-hours."]}}